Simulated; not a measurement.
{"formula": "C2H14F4N2O2V", "space_group": "P-1", "property": "effective masses", "method": {"name": "r²SCAN+U+rVV10 without spin–orbit coupling or phonons, as the bare bands' conductivity masses, averaged over each edge's carriers at 300 K", "program": "The DFT code and BoltzTraP2 26.3.1"}, "notes": ["A carrier's mass is the harmonic mean over directions.", "The distance to the next band is the least at one k-point, among the states within 0.1 eV of the edge.", "A density-of-states mass is that of one band with both spins which would hold as many carriers.", "The moments are held in their order, which a real crystal may have lost at 300 K. Another order, even of nearly the same energy, can halve or double a heavy mass.", "Values are capped at 50 mₑ. A heavier mass is only rough, and the interpolation's noise can make it far too light.", "These masses can depend strongly on the U, and with the same U two codes differed by a quarter in one of our tests. Real carriers in such a crystal may hop as small polarons, which are left out.", "Coordinates of k are in the reciprocal axes of the conventional cell.", "The remaining notes are on the crystal's structure and ground state.", "r²SCAN+U+rVV10 can choose the wrong magnetic order, or give one to a crystal that really has none.", "A U can give moments to a compound with one d electron that really has none, as it does the metal SrVO₃, and VO₂, whose ions really pair."], "caution": "Some of these results are doubtful; see the notes after them.", "structure": {"cell": {"a": 6.875, "b": 7.689, "c": 7.846, "alpha": 111.1, "beta": 90.63, "gamma": 90.76}, "sites": [["N", "2i", 0.2217, 0.3167, 0.0391], ["N", "2i", 0.2575, 0.7928, 0.3989], ["H", "2i", 0.1274, 0.7196, 0.3586], ["H", "2i", 0.145, 0.3772, 0.4252], ["H", "2i", 0.1672, 0.0693, 0.537], ["H", "2i", 0.156, 0.0374, 0.8755], ["H", "2i", 0.1284, 0.3199, 0.1413], ["H", "2i", 0.1486, 0.3661, 0.9506], ["H", "2i", 0.1593, 0.9922, 0.2933], ["H", "2i", 0.3009, 0.7822, 0.5208], ["H", "2i", 0.3858, 0.1257, 0.8352], ["H", "2i", 0.3583, 0.7208, 0.3041], ["H", "2i", 0.3528, 0.0685, 0.0329], ["H", "2i", 0.3399, 0.4042, 0.0946], ["H", "2i", 0.3747, 0.3727, 0.4175], ["H", "2i", 0.3843, 0.0492, 0.412], ["V", "2i", 0.2555, 0.6072, 0.7828], ["C", "2i", 0.2404, 0.9888, 0.4117], ["C", "2i", 0.2831, 0.1232, 0.9385], ["O", "2i", 0.239, 0.7209, 0.9983], ["O", "2i", 0.2644, 0.4483, 0.4777], ["F", "2i", 0.0473, 0.7283, 0.6985], ["F", "2i", 0.0698, 0.4066, 0.7604], ["F", "2i", 0.4406, 0.7555, 0.7067], ["F", "2i", 0.4638, 0.4444, 0.7891]], "relaxed_in": "r²SCAN+U+rVV10 (U = 1 eV on V)", "starting_structure": "a measured one from the Crystallography Open Database"}, "values": {"electron_mass_mₑ": 41, "electron_masses_by_direction_mₑ": {"at 7° from [1−10]": 17, "along [110]": "over 50", "normal to the ab plane": "over 50"}, "electron_density_of_states_mass_mₑ": 12, "effective_density_of_conduction_states_at_300_K_per_cm3": 1e+21, "conduction_bottom_at": "zone-boundary point k = (0.5, −0.5, 0.5)", "distance_to_the_next_conduction_band_of_its_spin_eV": 0.03, "distance_to_the_conduction_bottom_of_the_other_spin_eV": 0.76, "hole_mass_mₑ": "over 50", "hole_masses_by_direction_mₑ": {"at 18° from the normal to the bc plane": "over 50", "at 13° from [11−1]": "over 50", "at 12° from [011]": "over 50"}, "hole_density_of_states_mass_mₑ": 28, "effective_density_of_valence_states_at_300_K_per_cm3": 3.7e+21, "valence_top_at": "zone-boundary point k = (0.5, 0, −0.5)", "distance_to_the_next_valence_band_of_its_spin_eV": 0.0, "distance_to_the_valence_top_of_the_other_spin_eV": 2.46}, "ground_state": {"method": "r²SCAN+U+rVV10", "program": "dft", "energy_above_hull_meV_per_atom": 61, "magnetic_order": "ferromagnetic", "kind_of_order_is_decided_in_this_method": false}, "notes_on_the_results": {"notes": ["Electrons, whose edge lies at the zone-boundary point k = (0.5, −0.5, 0.5): 17.0 mₑ at 7° from [1−10], 70 along [110] and 3000 normal to the ab plane, with a harmonic mean of 40.9. Their density-of-states mass, that of one band with both spins which would hold as many carriers as all their valleys do, is 11.8 mₑ. At the edge's own wavevector, the next band of its spin lies 0.09 eV higher. Among the states within 0.1 eV of the edge, that vertical distance falls to about 0.03 eV. The other spin's edge lies about 0.76 eV higher.", "The valence band comes within 0.02 eV of its top at the zone-boundary point k = (0.5, −0.5, 0.5) too.", "Holes, whose edge lies at the zone-boundary point k = (0.5, 0, −0.5): 850 mₑ at 18° from the normal to the bc plane, 2800 at 13° from [11−1] and 4300 at 12° from [011], with a harmonic mean of 1700. Their band comes within 0.02 eV of that edge at the zone-boundary point k = (0.5, −0.5, 0.5), where the gap counts as direct. Their density-of-states mass, that of one band with both spins which would hold as many carriers as all their valleys do, is 28.1 mₑ. At the edge's own wavevector, the next band of its spin lies 0.01 eV lower. Among the states within 0.1 eV of the edge, that vertical distance falls to zero. The other spin's edge lies about 2.46 eV lower.", "The gap of these bands, 2.62 eV, is well under HSE06's, 4.44, but HSE06 can overstate the gaps of such compounds, so either may be the nearer.", "The remaining notes are on the crystal's structure and ground state.", "Its volume ends 6% smaller than in the measured structure from which it began. The calculation leaves out thermal and zero-point expansion.", "The magnetic order is undecided, since the lowest states are too close to rank with confidence.", "The gap depends on the order: in r²SCAN+U+rVV10 and on the same k-points, another state, with opposed spins and no net moment, has a gap that is 0.07 eV wider."], "on_the_method": {"known_error": "We have no test on magnets or on crystals of molecules or on bands as narrow as its electrons' and holes', whose masses depend strongly on the functional and the U, and whose real carriers often hop as small polarons."}}, "run_times": {"this_property": ["r²SCAN+U+rVV10 single point with band energies, 5 runs (50 atoms, 120 k-points, spin-polarised): from 30 s (bands at 1 k-point) to 96 s (bands at 320 k-points) on 16 vCPUs (AMD EPYC), summing to 4.8 min.", "BoltzTraP2, band interpolation and Boltzmann transport (50 atoms, 6 bands, 88 irreducible k-points): 5 s on 4 vCPUs (AMD EPYC).", "Together these used 77 vCPU-minutes."]}}